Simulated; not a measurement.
{"formula": "Co(CO3)(O2)", "space_group": "P1", "property": "magnetic ordering temperature, exchange couplings and magnons", "method": {"name": "r²SCAN+U+rVV10 (U = 2.3 eV on Co) fit to collinear orders' energies, with a classical Monte Carlo", "program": "The DFT code and UppASD 6.0.2", "known_error": "On oxides and fluorides with a U it was mostly too low, and came within a quarter of the measured ordering temperature for 7 of 9 in our first test but only 1 of 11 in a second, where it gave 0.1 to 2 times the measured one, and it was far too high for a ferromagnetic iodide."}, "notes": ["The couplings are from the energies of collinear orders, with the relaxed crystal held. 26 runs were made, in cells of up to 28 atoms. The k-meshes have 30 to 64 points.", "The Curie–Weiss temperature is much rougher than an ordering temperature, and can have the wrong sign where couplings compete.", "With the same couplings, quantum spins S would have mean-field and Curie–Weiss temperatures (S + 1)/S times as large as these classical ones.", "With a U the couplings and magnons may still be too strong. Classical spins order too low, which can hide that in the temperature.", "The remaining notes are on the crystal's structure and ground state.", "In our tests on oxides, the gap in r²SCAN with a U missed measured ones by 0.5 eV on average, and was about as often too wide as too narrow.", "r²SCAN+U+rVV10 can choose the wrong magnetic order, or give one to a crystal that really has none."], "caution": "Some of these results are doubtful; see the notes after them.", "values": {"neel_temperature_K": null}, "structure": {"cell": {"a": 3.177, "b": 4.594, "c": 5.977, "alpha": 79.25, "beta": 81.89, "gamma": 87.46}, "sites": [["Co", "1a", 0, 0, 0], ["C", "1a", 0.5855, 0.4389, 0.0604], ["O", "1a", 0.0467, 0.737, 0.5176], ["O", "1a", 0.1498, 0.9394, 0.6002], ["O", "1a", 0.5044, 0.721, 0.0496], ["O", "1a", 0.4947, 0.3068, 0.899], ["O", "1a", 0.7872, 0.2949, 0.2134]], "relaxed_in": "r²SCAN+U+rVV10 (U = 2.3 eV on Co)", "starting_structure": "a calculated one from the Alexandria database"}, "ground_state": {"method": "r²SCAN+U+rVV10", "program": "dft", "energy_above_hull_meV_per_atom": 135, "magnetic_order": "antiferromagnetic"}, "notes_on_the_results": {"notes": ["The fit is too poor for any of the figures below to be given as a value. Such a misfit comes from couplings of more than two spins, from orbitals that are filled differently in different orders, or from longer couplings than could be fitted.", "They are fitted to E = −Σ J e·e over pairs of unit vectors, so a positive J favours parallel spins. There are 7 couplings, out to 6.4 Å, which take in those of longer bonds. Of the couplings, 5 are too small to tell from none, and taken as none. The fit misses the energies by 140 meV per spin, where those energies span 690 meV per spin. The spins are Co 2.2 μB, by the orders' net moments.", "The chief couplings in meV, each with the first atom's number of such neighbours: Co–Co −110.7 (2 at 3.18 Å), −173.0 (2 at 6.35 Å).", "All of one atom's couplings add up to: Co −567 meV.", "Cooled in UppASD, the model ends in a spiral or canted state, 470 meV per spin below this order. In that state the Co–Co pairs at 3.18 Å that are parallel in this order have a mean cosine of −0.17, and the Co–Co pairs at 6.35 Å that are parallel in this order have a mean cosine of −0.94.", "In a classical Monte Carlo (UppASD) it is disordered even at a twenty-fifth of the 1410 K of mean field, so no ordering temperature or magnons are given. Its couplings of over a twentieth of the strongest join the spins only into chains. The Curie–Weiss temperature is −2200 K for these classical spins.", "The remaining notes are on the crystal's structure and ground state.", "The crystal holds O₂ or O₃ units that are hardly reduced. They gain from oxygen's fitted energy without having reacted, so it looks more stable than it is."]}, "run_times": {"this_property": ["r²SCAN+U+rVV10 single point, 26 runs (spin-polarised): from 7 s (14 atoms, 60 k-points) to 55 s (28 atoms, 36 k-points) on 16 vCPUs, summing to 8.7 min.", "UppASD, classical Heisenberg Monte Carlo temperature scan with the model's ground state (2 spins and 4 couplings per cell, supercells of some thousands of spins): 31 s on 16 vCPUs (AMD EPYC).", "Together these used 2.5 vCPU-hours."]}}